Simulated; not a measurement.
{"formula": "Nb14RhZn", "space_group": "Cmmm", "property": "orbital make-up of the electronic states", "method": {"name": "r²SCAN, with Löwdin's projections of the states", "program": "our DFT code", "known_error": "In our tests on 61 crystals, our DFT code and VASP agreed within 0.05 eV on a centre and 1 point on a share nine times in ten, but another choice of orbitals often changes a share by 10 to 60% of itself, and typically moves a centre by 0.1 eV, or by 0.3 for an early metal's d and 0.7 for a metal's p."}, "notes": ["Our DFT code projects the states on free atoms' orbitals, made orthogonal by Löwdin's method, and our own script averages over energy, so counts and shares are approximate.", "A shell's centre is the mean energy of the middle 80% of its filled states, over all its element's atoms, and its marks are the means around their 10% and 90% points. Its count includes its share of the bonds, so a formally empty shell has one too.", "In our tests against measurement (in arXiv:1505.05245 and arXiv:2007.11150), r²SCAN put the d states of Zn and Cd 1.6 to 3.2 eV too high.", "Energies are from the Fermi level, and states are counted down to −12 eV, or −17 for Nb 4d and Zn 3d. A shell may have gaps between its marks, so its centre is a mean and needn't be a level. Weight in a distant band can pull a mark far out, and the centre too.", "Densities of states are of both spins, and are converged to about 5%, except beside narrow peaks and in dips. Those at the Fermi level are averaged over about 0.1 eV, so beside a steep edge they take in its tail.", "The rest of the states lies in shells that aren't named, such as most elements' outer s, or in no orbital, as between the atoms. Most metals' empty p shells aren't projected on, so their neighbours' counts and shares take in part of that weight."], "structure": {"cell": {"a": 6.66, "b": 9.175, "c": 9.151}, "sites": [["Nb", "2a", 0, 0, 0], ["Nb", "2b", 0.5, 0, 0], ["Nb", "4e", 0.25, 0.25, 0], ["Nb", "4f", 0.25, 0.25, 0.5], ["Nb", "8n", 0, 0.2464, 0.2572], ["Nb", "8o", 0.256, 0, 0.2559], ["Rh", "2c", 0.5, 0, 0.5], ["Zn", "2d", 0, 0, 0.5]], "relaxed_in": "r²SCAN", "starting_structure": "a calculated one from the Alexandria database"}, "values": {"filled_shells": {"Nb 4d": {"electrons_per_atom": 4.3, "centre_eV": -1.79, "lower_mark_eV": -3.6, "upper_mark_eV": -0.4}, "Rh 4d": {"electrons_per_atom": 8.1, "centre_eV": -3.29, "lower_mark_eV": -4.1, "upper_mark_eV": -1.5}, "Zn 3d": {"electrons_per_atom": 9.9, "centre_eV": -7.23, "lower_mark_eV": -7.3, "upper_mark_eV": -7.2}}, "states_at_the_fermi_level_per_eV_per_atom": 0.85, "mean_states_per_eV_per_atom_in_ranges_from_the_fermi_level": {"−1.5 to 0 eV": 1.27, "−0.3 to 0 eV": 1.1, "0 to 0.3 eV": 0.76, "0 to 1.5 eV": 0.73}, "shares_at_the_fermi_level_percent": {"Nb 4d": 83, "Rh 4d": 2, "the rest": 15}, "states_at_the_fermi_level_per_eV_per_atom_of_its_element": {"Nb 4d": 0.8, "Rh 4d": 0.29, "Zn 3d": 0.022}}, "ground_state": {"method": "r²SCAN", "program": "our DFT code", "energy_above_hull_meV_per_atom": 39, "magnetic_order": "none"}, "notes_on_the_results": {"notes": ["Within 1.5 eV of the Fermi level the density of states, per eV and atom and averaged over about 0.1 eV, is highest (1.43) at −0.45 eV. Within 1.5 eV of the Fermi level it is lowest (0.60) at +0.95 eV."]}, "run_times": {"this_property": ["Our DFT code, r²SCAN single point with density of states (16 atoms, 196 k-points, 1,008-point k-mesh for the density of states): 72 s on 16 vCPUs (Intel Xeon)."]}}